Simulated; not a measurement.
{"formula": "Mg2NbVO6", "space_group": "R3", "property": "magnetocrystalline anisotropy and orbital moments", "method": {"name": "r²SCAN with spin–orbit coupling, in the projected form, by second variation", "program": "dft", "known_error": "Our tests hardly cover such a crystal, and so don't give its error. r²SCAN has no unique form for spins that can tilt. On 60 random magnets with small cells, in the DFT code but with older PAW data and coarser k-meshes, the spin–orbit part in its multicollinear form, which we trust less, differed from the projected form's by a median of 21%, and had the other sign for 6. In the projected form, second variation came within 10% of self-consistent runs for 56 of the 58 of those that had both."}, "notes": ["These values belong to the calculated collinear order, which may well not be the real one, and another order would have others.", "Spin–orbit coupling is added to the collinear state by second variation. In r²SCAN the spin moments within atomic spheres are V ±1.48 μB. This calculation leaves out the U, so its moments and gap differ from the ground state's. Without spin–orbit coupling, and on a rough k-mesh, the gap is about 0.9 eV.", "The anisotropy is for 0 K, and includes the dipolar energy. We haven't tested the orbital moments against measurements.", "The remaining notes are on the crystal's structure and ground state.", "In our tests on oxides, the gap in r²SCAN with a U missed measured ones by 0.5 eV on average, and was about as often too wide as too narrow.", "r²SCAN+U can choose the wrong magnetic order, or give one to a crystal that really has none."], "caution": "Some of these results are doubtful; see the notes after them.", "values": {"anisotropy_constant_MJ_per_m3": -0.15, "anisotropy_energy_meV_per_magnetic_atom": -0.098, "easy_plane_at_right_angles_to": "[−0.18 −0.02 1]", "direction_is_clear_of_the_known_error": null, "orbital_moments_μB": {"spins along [−0.18 −0.02 1]": {"V": -0.029}, "spins along [0.19 1 0]": {"V": -0.037}}}, "structure": {"cell": {"a": 5.138, "c": 13.877}, "sites": [["Mg", "3a", 0, 0, 0], ["Mg", "3a", 0, 0, 0.4945], ["Nb", "3a", 0, 0, 0.2069], ["V", "3a", 0, 0, 0.7071], ["O", "9b", 0.0396, 0.3485, 0.2728], ["O", "9b", 0.042, 0.6856, 0.7743]], "relaxed_in": "r²SCAN+U (U = 1 eV on V)", "starting_structure": "a calculated one from the Alexandria database"}, "ground_state": {"method": "r²SCAN+U", "program": "dft", "energy_above_hull_meV_per_atom": 39, "magnetic_order": "antiferromagnetic"}, "notes_on_the_results": {"notes": ["In the calculated order, spins are opposed in 2/3 of the V–V pairs at 5.14 Å and in 2/3 at 5.50 Å. The real crystal's pattern can be another.", "These values may be far off, even in sign, since it is an insulator whose V has 2 of one spin's d orbitals, and none of the other's, over 80% full.", "The spins come out lying in the plane at right angles to [−0.18 −0.02 1]. Along [−0.18 −0.02 1] they cost 0.098 meV per magnetic atom more, so K = −0.148 MJ/m³. In our tests on insulators semilocal functionals have missed by as much as this K, so which direction is easiest is in some doubt. The order has less symmetry than the crystal, and this is for the domain whose spins are reversed by the shortest step along [110] and kept by that along b.", "In meV per magnetic atom, the energy along [0.19 1 0] less that along [−0.18 −0.02 1] is made of −0.094 from spin–orbit coupling in second variation and −0.004 from the dipolar fields between the atoms (without a sample's shape). Half the change in each element's spin–orbit energy is Mg +0.000, Nb +0.006, V −0.094, O −0.006. That splits what two elements cause together equally between them, and would add up to the first part if second order were exact.", "Orbital moments are means over a site's atoms, projected on orthogonalised (Löwdin) atomic orbitals, in second variation, and positive where parallel to the atom's spin.", "The dipolar part is summed over the spin density of the run without spin–orbit coupling. It leaves out each atom's field on itself, taking an atom to be all the points that lie nearest to it. With touching spheres as the atoms, it would be −0.006 meV per magnetic atom, in place of −0.004.", "In its projected form, r²SCAN sees the spin density only along the direction that is being tested, so a tilt of the spins away from that direction has no exchange field.", "The finest k-mesh has 576 points, with a smearing of 0.05 eV. The directions are compared by their free energies at that smearing. The PAW data and the cutoff, of 594 eV, are the defaults of the DFT code."]}, "run_times": {"this_property": ["r²SCAN single point, 2 runs (20 atoms, spin-polarised): 31 s (54 k-points) and 47 s (72 k-points) on 8 vCPUs (Intel Xeon).", "NumPy and SciPy, dipolar sum over the spin density: 8 s on 8 vCPUs (Intel Xeon).", "r²SCAN single point with force-theorem magnetic anisotropy, continued from the converged state (20 atoms, 72 k-points, 576-point k-mesh for the non-self-consistent bands, spin-polarised): 5.8 min on 8 vCPUs (Intel Xeon).", "Together these used 58 vCPU-minutes."]}}